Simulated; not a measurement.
{"title": "A matched pair for the selective deposition of Ru: Ru(EtCp)₂, with no inhibitor, on Ru(0001) and on hydroxylated Si₃N₄", "precursor": "Ru(EtCp)₂ [bis(ethylcyclopentadienyl)ruthenium]", "co-reactant": "H₂ [hydrogen]", "series": ["Selective deposition: each precursor, with no inhibitor, on two surfaces. The first is bare Ru(0001), and the second is β-Si₃N₄(0001) with 6.0 OH and 6.0 NH per nm²", "Selective deposition: Ru(EtCp)₂ [bis(ethylcyclopentadienyl)ruthenium], with no inhibitor, on two surfaces. The first is bare Ru(0001), and the second is each member in turn"], "method": "Plane-wave PAW DFT, on periodic slabs. Learned potentials quenched any glass and proposed the poses and paths, and r²SCAN+rVV10 refined the lowest, so it gives the structures, bond lengths and charges. The other functionals' energies are single points on those structures, with hybrids only where the slab has a gap. A lower pose or path may exist, and only a few sorts of first reaction were searched.", "known_errors": "Such calculations failed our test of whether they predict a measured selectivity. A kinetic rule, which we fixed beforehand, turned their energies into a call of growth on one surface, on the other, or with no selectivity. It was right for 22 of 50 published cases (44%), where always saying “no selectivity” is right for 25. Of the 25 selective cases it got 6 and had 3 backwards, and it called 9 of the other 25 selective. Where all the functionals agreed it was right for 19 of 38. On 24 further cases it got 11, as does that same guess. This tests the slabs, the energies and that rule together, and says nothing of any one energy's accuracy. The simpler comparisons of rates that are given here weren't tested themselves, and neither they nor the methods' agreement should be read as a forecast of whether or where a film grows. Each surface is one small, ideal patch, which is taken to stay as it is. A rate is that of the most reactive site that was found, however scarce, so a face with few such sites can seem as reactive as one with many. Steps, grain boundaries, dirt, later reactions, the precursor's decomposition in the gas and the growth of nuclei are left out, so a ratio of first steps' rates isn't a film's selectivity. This method's transition states missed our check against measurements: r²SCAN+rVV10 put 18 of 19, mostly of small molecules on silicon and metals, lower against the gas than experiments do, and was off by 0.38 eV on average (76% of their mean size, or 3.7 decades in a rate at 250 °C), and rev-vdW-DF2 by 0.30 eV (59%). A second check judged r²SCAN+rVV10's mean errors by pass marks that we fixed beforehand. Its measurements are mostly of small molecules, and its desorptions mostly of weakly bound ones, near 200 K. The 55 free-energy barriers to desorption from metals were 22% off, mostly too high, which passes, but is no better than guessing one value for all (rev-vdW-DF2 was 30% off, mostly too low, and misses). Without Au and Ag r²SCAN+rVV10's error is 32%, which would miss. The 31 on bare oxides and graphite were 18% off, which passes (rev-vdW-DF2 was 29% off, and misses). The 20 prefactors of desorption were 1.5 decades off, mostly too high, which only just passes, but is no better than guessing one value for all. The 16 free-energy barriers to a first reaction on metals were 26% off, mostly too low, which misses (rev-vdW-DF2 was 26% off, mostly too low, and misses). The 14 free-energy barriers to a layer's decomposition on metals were 51% off, mostly too high, which misses, and is no better than guessing one value for all (rev-vdW-DF2 was 50% off, and misses). The worst was four times too high, in a perfect layer that left its fragments no free site, and 3 more layers gave no value. The 10 chances that a precursor reacts at a collision were 4.2 decades off, too high in 8, which misses, and is no better than guessing one value for all (rev-vdW-DF2 was 4.0 decades off, too high in 8, and misses). About half of those references are our estimates from the dose that saturates a face, whereas the calculation is for its best site. The 12 chances that H₂ or CH₄ reacts at a collision with a metal were 1.6 decades off, too high in 12, which passes (rev-vdW-DF2 was 1.0 decades off, too high in 10, and passes). The 43 full layers' densities were 27% off, which misses. On metals the outcome was right for 42 of 43 molecules that react on heating, and 18 of 27 that leave whole, which misses. Another 5 of its slowest cases hadn't ended. No rate was checked for a precursor of Mo, Ru or Hf, on a native oxide, or for any precursor on a layer. The hydroxylated Si₃N₄ slab isn't in its lowest form. The values here count from the slab as it was prepared, unless they say otherwise.", "definitions": "Energies are electronic ones, in eV, with no zero-point term. A binding energy, a top and a reaction energy count from the surface and the molecule apart, and are negative where they lie lower. A reaction's top is its highest saddle, or what stands in for one, and its products may lie higher still. Its barrier is that top above the whole molecule's bound state, as it's given. No barrier was searched between that state and the gas or a path's start, so the desorption barrier is taken as the binding's size. A reaction's values are those of the site where its path was followed, and its product may lie lower at another. A table of the fastest reaction's rates takes each method's own fastest at each temperature. A star marks what is bound to the surface, and ·H a molecule or ligand that has taken up a hydrogen.", "rates": {"about": "Rates are by transition-state theory, from each named method's energies on r²SCAN+rVV10's structures, with a value for each temperature. The spread is the range of the methods' logarithms. rev-vdW-DF2 and optB88-vdW are close kin, so their agreement shows little. Gases are ideal, with their translation, rigid rotation, symmetry number and spin. Calculated vibrations are r²SCAN+rVV10's harmonic ones, of the whole molecule and of the surface's light atoms that it engages. A small imaginary one counts as real, and any under 50 cm⁻¹ is raised to that. Estimated vibrations come from a rule of ours, which turns a gas's rigid motions into soft vibrations and is fitted to calculated ones, so their prefactors are only typical ones. On 919 calculated states, most of them outside that fit, it misses the free energy's thermal part by 12% on average (about 13-fold in a rate at 280 °C), and by far more with bulky ligands, so it's shifted to match a like calculated state where there is one. Every site is taken to cover 0.2 nm², to match the calculated one, to ignore its neighbours and to trap each molecule that strikes it while it's empty. Desorption follows from that by detailed balance. “At once” marks a constant over kT/h, about 10¹³ s⁻¹, where this theory fails and no spread is given. A reaction's rate is how fast an unreacted site is converted for good, if that were its only reaction. A product can fall back until its by-product leaves, or until a further step uses it up, which is assumed to take a second. Only the time that a site spends unreacted is counted, so a rate can exceed that step's. An H atom that splits off an arriving molecule on a metal is assumed not to return. The rate includes the wait for a molecule, so it can't exceed the collisions, and methods that all reach that limit may still differ on the barrier. Tunnelling, other conformers and a weakly bound molecule's free gliding are left out, so the spread isn't the whole error. These are single steps on an ideal face, and not rates of growth.", "celsius": [150, 250, 350], "pressures_Pa": {"precursor": 10, "co-reactant": 100}}, "surfaces": {"Ru(0001)": {"is": "bare Ru(0001)", "work_function_eV": {"r²SCAN+rVV10": 5.15}}, "hydroxylated Si₃N₄": {"is": "β-Si₃N₄(0001) with 6.0 OH and 6.0 NH per nm²", "note": "The crystal's own narrow channels run straight through the slab, to its held back. Its lowest empty level lies at its back.", "slab's_band_edges_from_the_vacuum_eV": {"r²SCAN+rVV10": {"highest_filled": -6.61, "lowest_empty": -1.92}, "HSE06-D3(BJ)": {"highest_filled": -7.25, "lowest_empty": -2.17}}}}, "precursor_on_the_clean_surfaces": {"Ru(0001)": {"cell": "1.01 nm², 64 atoms before the gas, 3×3 k-points and 510 eV", "doubts": ["Some of these results are doubtful; see the notes after them."], "whole_molecule": {"shortest_distances_Å": {"its Ru to the face's Ru": 2.56, "its C to the face's Ru": 2.14}, "its_most_stretched_bond": "Ru–C, by 114%", "bader_charge_of_the_bound_molecule_e": -0.38, "binding_energy_eV": {"r²SCAN+rVV10": -3.15, "rev-vdW-DF2": -2.7, "optB88-vdW": -2.62, "spread": "0.53 eV (17%)"}, "vibrations": "calculated", "desorption": {"log10_prefactor_per_second_at_250_C": 18.1, "log10_rate_constant_per_second": {"r²SCAN+rVV10": [-20.3, -13.0, -8.0], "rev-vdW-DF2": [-15.0, -8.6, -4.3], "optB88-vdW": [-14.0, -7.9, -3.7], "spread": [6.3, 5.1, 4.3]}}}, "fastest_reaction_by_r²SCAN+rVV10_at_250_C": {"equation": "Ru(EtCp)₂ → C₁₄H₁₇Ru* + H*, by C–H scission", "doubts": ["Its top is the highest structure on the lowest way through all that DFT's search calculated, and may be no true saddle.", "Some of these results are doubtful; see the notes after them."], "sort": "scission of one of its C–H bonds", "lengths_at_its_top_Å": {"C–H, parting": 1.44}, "bader_charge_of_the_gas's_atoms_at_its_end_e": -0.59, "barrier_eV": {"r²SCAN+rVV10": 0.21, "rev-vdW-DF2": 0.18, "optB88-vdW": 0.22, "spread": "0.04 eV (19%)"}, "reaction_energy_eV": {"r²SCAN+rVV10": -3.94, "rev-vdW-DF2": -3.44, "optB88-vdW": -3.31, "spread": "0.63 eV (16%)"}, "vibrations": "calculated", "log10_prefactor_per_second_at_250_C": 13.0, "notes_on_the_results": {"doubts": ["An approximate top stands in for its transition state, so its rate is rough.", "On its path the molecule comes near its periodic image, so the values include that contact."]}}, "log10_rate_of_the_fastest_reaction_per_site_per_second": {"r²SCAN+rVV10": [4.2, 4.1, 4.1], "rev-vdW-DF2": [4.2, 4.1, 4.1], "optB88-vdW": [4.2, 4.1, 4.1], "spread": [0.0, 0.0, 0.0]}, "other_reactions": [{"equation": "Ru(EtCp)₂ → Ru(EtCp)* + EtCp*", "no_result": "DFT followed it, but its top, its product or its rate was unsound, so its values are left out. As calculated it wasn't clearly faster than those that are given, though it might be."}], "notes_on_the_results": {"doubts": ["The bound molecule comes within 2.3 Å of its periodic image, so its energy includes that contact.", "The bound molecule has a bond far longer than in the gas (Ru–C, by 114%), so it's only loosely called whole. Its binding, and the barriers that count from it, are those of a molecule that has already opened or partly come apart."]}}}, "co_reactant_on_the_clean_surface": {"Ru(0001)": {"cell": "1.01 nm², 64 atoms before the gas, 3×3 k-points and 510 eV", "doubts": ["Some of these results are doubtful; see the notes after them."], "whole_molecule": {"shortest_distances_Å": {"its H to the face's Ru": 1.7}, "its_most_stretched_bond": "H–H, by 28%", "bader_charge_of_the_bound_molecule_e": -0.07, "binding_energy_eV": {"r²SCAN+rVV10": -0.68, "rev-vdW-DF2": -0.51, "optB88-vdW": -0.43, "spread": "0.25 eV (37%)"}, "vibrations": "calculated", "desorption": {"log10_prefactor_per_second_at_250_C": 14.7, "log10_rate_constant_per_second": {"r²SCAN+rVV10": [7.1, 8.5, 9.5], "rev-vdW-DF2": [9.1, 10.2, 10.9], "optB88-vdW": [10.1, 11.0, 11.6], "spread": [3.0, 2.5, 2.1]}}}, "fastest_reaction_by_r²SCAN+rVV10_at_250_C": {"equation": "H₂ → H* + H*", "doubts": ["Some of these results are doubtful; see the notes after them."], "sort": "scission of its H–H bond", "lengths_at_its_top_Å": {"H–H, parting": 1.17}, "bader_charge_of_the_gas's_atoms_at_its_end_e": -0.56, "barrier_eV": {"r²SCAN+rVV10": 0.02, "rev-vdW-DF2": 0.03, "optB88-vdW": 0.04, "spread": "0.02 eV"}, "top_eV": {"r²SCAN+rVV10": -0.66, "rev-vdW-DF2": -0.48, "optB88-vdW": -0.38, "spread": "0.28 eV (42%)"}, "reaction_energy_eV": {"r²SCAN+rVV10": -1.38, "rev-vdW-DF2": -1.17, "optB88-vdW": -1.04, "spread": "0.34 eV (25%)"}, "vibrations": "calculated", "notes_on_the_results": {"doubts": ["By r²SCAN+rVV10 at 250 °C its H could return within a second, so its rate holds only if that H is carried off."]}}, "log10_rate_of_the_fastest_reaction_per_site_per_second": {"r²SCAN+rVV10": [6.3, 6.2, 6.2], "rev-vdW-DF2": [6.3, 6.2, 6.2], "optB88-vdW": [6.3, 6.2, 6.2], "spread": [0.0, 0.0, 0.0]}, "notes_on_the_results": {"doubts": ["The bound molecule has a bond far longer than in the gas (H–H, by 28%), so it's only loosely called whole."]}}}, "co_reactant_on_what_the_precursor_leaves_at_250_C": {"hydroxylated Si₃N₄": {"the_fragment": "It's the product of O–H* + Ru(EtCp)₂ → O–Ru(EtCp)* + EtCpH. The fragment is taken as given. That first reaction has doubts of its own. An atom that is called the face's may be the fragment's.", "cell": "1.50 nm², 166 atoms before the gas, 1×1 k-points and 540 eV", "doubts": ["Some of these results are doubtful; see the notes after them."], "whole_molecule": {"shortest_distances_Å": {"its H to the face's Ru": 1.74}, "its_most_stretched_bond": "H–H, by 14%", "bader_charge_of_the_bound_molecule_e": -0.03, "binding_energy_eV": {"r²SCAN+rVV10": -0.45, "rev-vdW-DF2": -0.41, "optB88-vdW": -0.42, "HSE06-D3(BJ)": -0.47, "ωB97M-V": -0.41, "spread": "0.06 eV (13%)"}, "vibrations": "calculated", "desorption": {"log10_prefactor_per_second_at_250_C": 15.1, "log10_rate_constant_per_second": {"r²SCAN+rVV10": [10.9, 11.8, 12.3], "rev-vdW-DF2": [11.4, 12.1, 12.6], "optB88-vdW": [11.3, 12.0, 12.5], "HSE06-D3(BJ)": [10.6, 11.5, 12.1], "ωB97M-V": [11.4, 12.1, 12.6], "spread": [0.8, 0.6, 0.5]}}}, "fastest_reaction_by_r²SCAN+rVV10_at_250_C": {"equation": "Ru(EtCp)* + H₂ → RuH(EtCp)* + H*, with that H on an atom that held the fragment", "doubts": ["Some of these results are doubtful; see the notes after them."], "sort": "scission of its H–H bond across the fragment's bond to the face", "lengths_at_its_top_Å": {"H–H, parting": 1.11, "H–O, forming": 1.22, "Ru–H, forming": 1.75}, "bader_charge_of_the_gas's_atoms_at_its_end_e": 0.21, "barrier_eV": {"r²SCAN+rVV10": 0.98, "rev-vdW-DF2": 1.03, "optB88-vdW": 1.06, "HSE06-D3(BJ)": 1.02, "ωB97M-V": 1.02, "spread": "0.08 eV (8%)"}, "top_eV": {"r²SCAN+rVV10": 0.54, "rev-vdW-DF2": 0.62, "optB88-vdW": 0.64, "HSE06-D3(BJ)": 0.54, "ωB97M-V": 0.61, "spread": "0.10 eV (19%)"}, "reaction_energy_eV": {"r²SCAN+rVV10": -0.08, "rev-vdW-DF2": 0.02, "optB88-vdW": 0.02, "HSE06-D3(BJ)": -0.14, "ωB97M-V": -0.1, "spread": "0.16 eV"}, "vibrations": "calculated", "log10_prefactor_per_second_at_250_C": 12.7, "notes_on_the_results": {"doubts": ["By r²SCAN+rVV10 at 250 °C its product mostly falls back, so its rate rests on the assumed further step, and would be higher if that is quicker."]}}, "log10_rate_of_the_fastest_reaction_per_site_per_second": {"r²SCAN+rVV10": [-10.6, -10.5, -10.4], "rev-vdW-DF2": [-11.8, -11.4, -11.2], "optB88-vdW": [-11.8, -11.4, -11.2], "HSE06-D3(BJ)": [-9.9, -9.9, -9.9], "ωB97M-V": [-10.3, -10.3, -10.3], "spread": [1.9, 1.5, 1.3]}, "other_reactions": [{"equation": "Ru(EtCp)* + H₂ → RuH* + EtCpH", "r²SCAN+rVV10": {"reaction_energy_with_the_by_product_in_the_gas_eV": 3.61, "the_same_with_the_product_settled_to_a_lower_form_which_the_rates_do_not_use_eV": 2.49}, "notes_on_the_results": {"doubts": ["No path was found."]}}], "notes_on_the_results": {"doubts": ["The face has rearranged under the bound molecule, in that 1 of its Ru–N bonds parted. The binding includes that, and no barrier to it was searched for."]}}}, "comparison": {"about": "These are calculated steps on ideal slabs, and no forecast of whether or where a film grows, even where the methods agree. A rule that we built on such steps called 22 of 50 published cases of selective deposition rightly (44%), where always saying “no selectivity” gets 25. What follows comes from the same states as the rates above. The precursor's uptake is how often an empty site gains it for at least a second. Where the bound molecule stays that long, every collision is assumed to count, less any that a calculated saddle before that state turns back. Otherwise it's the collisions times the chance of its likeliest reaction that leaves its central atom there. It has a range where a product can fall back or carry that atom off, or where the whole molecule, if it ignored its neighbours, would fill most sites but leaves within a second, as the further step that uses that state up takes a second or no time. Where r²SCAN+rVV10 has a by-product leave within that second, its calculated exit is the further step, and gives no range.", "log10_of_the_precursor's_uptake_on_Ru(0001)_over_that_on_hydroxylated Si₃N₄": {"r²SCAN+rVV10": [23.1, 18.5, 15.3], "rev-vdW-DF2": [22.0, 17.6, 14.6], "optB88-vdW": [19.1, 15.2, 12.5], "spread": [4.0, 3.3, 2.8]}, "at_250_C": "By r²SCAN+rVV10, on Ru(0001) the precursor binds by 3.2 eV and stays, and is assumed to be taken up at every collision, which is an upper limit, as any barrier on its way in is left out. On Ru(0001) its bound state already has a bond far longer than in the gas, and so is partly reacted. On hydroxylated Si₃N₄ the precursor is taken up by reacting (O–H* + Ru(EtCp)₂ → O–Ru(EtCp)* + EtCpH), at under 10^-10 s⁻¹. On hydroxylated Si₃N₄ that reaction may have an easier way than the one that is given, so the rate may be too low. Its calculated uptake is at least tenfold faster on Ru(0001) by all 3 methods."}}